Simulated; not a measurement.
{"formula": "Ca4BiS2", "space_group": "Cmcm", "property": "magnetic ground state among collinear orders", "method": {"name": "r²SCAN+rVV10", "program": "dft", "known_error": "On insulators without a U in our tests, it told rightly whether a magnet has a net moment or is an antiferromagnet in 124 of 135, missed measured ordered moments by 0.4 μB on average, and gave an order to 9 of 22 that really have none. Its competing phases and elements may have used any of our builds. Put on one zero, their energies agreed within 0.13 meV per atom in nine of ten, but about one magnetic run in fifty ended in another state."}, "notes": ["The moments are spins alone, and a site's is that within a sphere whose radius is about 0.4 of its atom's shortest bond.", "A label such as Ca2 counts that element's sites, in the structure's order.", "The values leave out spin–orbit coupling.", "Without spin–orbit coupling, the gap in r²SCAN+rVV10 of a compound of Pb, Bi or Po can be far wider than the real one, as it is in PbTe and Bi₂Te₃."], "caution": "Some of these results are doubtful; see the notes after them.", "values": {"magnetic_order": "antiferromagnetic", "kind_of_order_is_decided_in_this_method": true, "net_moment_μB_per_formula_unit": 0.0, "site_moments_μB": {"Ca2": [0.07, -0.07], "Ca3": [0.05, -0.05]}, "list_of_orders": [{"order": "the ground state's order", "energy_meV_per_magnetic_atom": -9.8}, {"order": "parallel spins", "energy_meV_per_magnetic_atom": 0}, {"order": "no moments", "energy_meV_per_magnetic_atom": 67}]}, "structure": {"cell": {"a": 4.236, "b": 13.326, "c": 13.654}, "sites": [["Ca", "4a", 0, 0, 0], ["Ca", "4c", 0, 0.4337, 0.25], ["Ca", "8f", 0, 0.2661, 0.6199], ["Bi", "4c", 0, 0.1096, 0.25], ["S", "8f", 0, 0.367, 0.0554]], "relaxed_in": "r²SCAN+rVV10", "starting_structure": "a calculated one from the Alexandria database"}, "ground_state": {"method": "r²SCAN+rVV10", "program": "dft", "energy_above_hull_meV_per_atom": 78}, "notes_on_the_results": {"notes": ["By their coarse meshes of k-points, the list's energies can be several meV off.", "Spins are parallel out to 4.24 Å, and opposed in all of the Ca2–Ca3 pairs at 4.38 Å and in none at 5.52 Å. The spins form (010) layers 1.8 to 2.4 Å apart, three up and three down.", "This is the lowest state found from eight collinear starts. The list's distances and energies, per magnetic atom, are from rougher runs with fewer k-points, on the structure relaxed from parallel spins. With the full k-points, and relaxed only where that promised a gain, this state lies 9.7 meV per magnetic atom below parallel spins. Relaxing this order promised next to no gain, so its structure is the one to which the parallel start relaxed. Most of the moment lies outside the spheres of the atoms that count as magnetic, so these energies aren't couplings between those atoms' spins. In the list, the states at 0 and +67 are metals. The atoms that count as magnetic here are 3/4 of the Ca.", "The ground state's band edges weren't searched for again with spin–orbit coupling, so its gap with that may be too wide."]}}